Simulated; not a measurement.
{"formula": "AgBiS2", "space_group": "R-3m", "property": "point defect", "of": {"defect": "S vacancy"}, "method": {"name": "DD-RSH-CAM supercell at one k-point, with the atoms held where r²SCAN left them after a search in PBEsol, and corrected for its size", "program": "VASP 6.6.1, with our DFT code for the band gap and the permittivities, our DFT code for the step to the valence-band top, and pydefect 0.10.1 for the correction", "known_error": "Seven anion vacancies' levels were 0.2 eV from measured ones on average. Any check of this hybrid's levels against measurement, here or in the notes, used r²SCAN's step from the supercell's highest filled level to the valence-band top. None was repeated with the hybrid's own step, which is used here. That step is calculated in our DFT code, and is taken to be the same in VASP."}, "notes": ["Charges from +2 to 0 were calculated, in a supercell of 48 atoms whose images lie 10.5 Å apart. There, at one mean-value k-point, away from Γ, VASP relaxed seven defect structures with PBEsol, and then, with r²SCAN, the best at each charge that the defect held. A relaxation stops, often at its first step in the second functional, once it is predicted to gain under 4 meV more in the first or 8 meV in the second, and that gain is counted. One that runs out of steps may have up to 50 meV left. The size correction (after Kumagai and Oba) uses a static permittivity of 34 to 116 by axis.", "The remaining notes are on the crystal's structure and ground state.", "A measured crystal that otherwise matches it is reported with a distortion to a lower symmetry, which the calculated one lacks.", "A real form can lie above another if it is made at high pressure or temperature. DFT can also misrank two forms, as r²SCAN puts rutile above anatase, and hcp Co above bcc.", "r²SCAN puts Cu's and Ag's filled d levels too high, so such a compound's gap is typically 0.6 to 1.1 eV too narrow, and can close.", "With spin–orbit coupling a gap in r²SCAN is usually too narrow, so it needn't be nearer the real one than the gap without."], "caution": "Some of these results are doubtful; see the notes after them.", "values": {"host_band_gap_eV": 1.03, "stable_charges": [2, 0], "further_charges_may_be_stable": true, "transition_levels": [{"charges": "+2/0", "above_valence_band_eV": 0.6, "below_conduction_band_eV": 0.43}]}, "structure": {"cell": {"a": 4.027, "c": 19.014}, "sites": [["Ag", "3a", 0, 0, 0], ["Bi", "3b", 0, 0, 0.5], ["S", "6c", 0, 0, 0.2524]], "relaxed_in": "r²SCAN", "starting_structure": "a measured one from the Crystallography Open Database"}, "ground_state": {"method": "r²SCAN", "program": "our DFT code", "energy_above_hull_meV_per_atom": 10, "magnetic_order": "none"}, "notes_on_the_results": {"notes": ["VASP then ran DD-RSH-CAM on three of the defect's structures and on the perfect cell, with the atoms held. Those are the states that were stable in r²SCAN or might become so, and the hybrid hasn't tested any other charge. The valence-band top is the perfect cell's highest level, moved by DD-RSH-CAM's own step from its k-point to the true top, and the gap of 1.0 eV is DD-RSH-CAM's by our DFT code. These values leave out spin–orbit coupling, which narrows the ground state's gap by 0.42 eV. The step from the perfect cell's highest filled level to the valence-band top is 0.43 eV, by two DD-RSH-CAM runs in our DFT code on r²SCAN's structures: the perfect supercell at its one k-point, and the crystal's own cell on a k-mesh. Having only one k-point shifts that level, usually downwards through the exact exchange, and counting the step from it cancels that error. DD-RSH-CAM's share of exact exchange falls from 100% at short range to 7% at long range, which is the inverse of the crystal's electronic permittivity, and is half way between at 0.4 Å.", "As the Fermi level rises through the gap, the defect's charge goes from +2 to 0. (+2/0) lies 0.60 eV above the valence-band top and 0.43 eV below the conduction-band bottom. It takes more than one electron at once (negative U), and there the charge +1 lies 0.12 eV higher. No negative state was found to be stable in the gap.", "Counting from the valence-band top, the study from r²SCAN's energies, in HSE06's gap of 1.1 eV, has (+2/0) at 0.55 eV. That puts (+2/0) 0.56 eV below HSE06's conduction-band bottom.", "At a charge of +2, its 3 nearest Ag (at first 2.79 Å away) move by under 0.05 Å on average, and its 3 nearest Bi (at first 2.84 Å away) move about 0.05 Å inwards. At a charge of 0, its 3 nearest Ag (at first 2.79 Å away) move about 0.85 Å inwards, and its 3 nearest Bi (at first 2.84 Å away) move about 0.05 Å inwards.", "No run was made at a negative charge, since the search stops where PBEsol shows no level of the defect's own for more electrons, so such a state isn't ruled out.", "The study in r²SCAN has these doubts, which the hybrid hasn't tested. With the Fermi level at the conduction-band bottom, Bi on S's site and a distant vacancy of Bi together cost 0.7 eV less, so there this vacancy may turn into such a pair.", "The remaining notes are on the crystal's structure and ground state.", "The crystal's relaxation began in space group P-3m1 with 12 atoms in the primitive cell, and ended within 0.03 Å of the higher symmetry of space group R-3m.", "The crystal lies 10 meV per atom above another structure of this formula, one from our own calculations in space group P3_121."]}, "run_times": {"this_property": ["Our DFT code, r²SCAN DFPT permittivity and Born charges with their ground state (4 atoms, 196 k-points, 784-point k-mesh for the density and further k-points of its own for the field's response): 74 s on 4 vCPUs (AMD EPYC).", "Our DFT code, RPA@r²SCAN dielectric matrix at one q-point with its ground state (4 atoms, 4 k-points, 799 empty bands, 150 eV screening cutoff): 7 s on 4 vCPUs (AMD EPYC).", "Our DFT code, DD-RSH-CAM single point, 2 runs (4 atoms, 196 k-points): 22 s each on 16 vCPUs (AMD EPYC).", "Our DFT code, DD-RSH-CAM's screened stand-in single point with band energies (4 atoms, 196 k-points, bands at 6 k-points): 49 s on 16 vCPUs (AMD EPYC).", "Our DFT code, r²SCAN single point (4 atoms, 108 k-points): 5 s on 4 vCPUs (AMD EPYC).", "Our DFT code, HSE06 single point with band energies (4 atoms, 196 k-points, bands at 6 k-points): 70 s on 16 vCPUs (AMD EPYC).", "Our DFT code, HSE06 single point (4 atoms, 196 k-points): 15 s on 16 vCPUs (AMD EPYC).", "Our DFT code, r²SCAN single point with band energies (4 atoms, 196 k-points, bands at 4 k-points): 6 s on 4 vCPUs (AMD EPYC).", "Our DFT code, r²SCAN DFPT Γ-point phonons, permittivity and Born charges with their ground state (4 atoms, 196 k-points, 784-point k-mesh for the density and further k-points of its own for the field's response): 71 s on 4 vCPUs (AMD EPYC).", "Our DFT code, r²SCAN DFPT Γ-point phonons with their ground state (4 atoms, 864 k-points): 16 s on 16 vCPUs (AMD EPYC).", "pydefect, finite-size charge corrections, 8 runs: 2 s each on 4 vCPUs (Intel Xeon), summing to 16 s.", "Our DFT code, DD-RSH-CAM single point of the perfect supercell for the step to the valence-band top (48 atoms, 1 k-point): 21 s on 16 vCPUs (Intel Xeon).", "Our DFT code, DD-RSH-CAM single point with band edges for the step to the valence-band top (4 atoms, 196 k-points): 23 s on 16 vCPUs (Intel Xeon).", "Its runs, timed or not, include those on the perfect crystal, and the semilocal search for the defect's structures."]}}